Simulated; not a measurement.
{"formula": "MgPt2Zn3Si2", "space_group": "P3m1", "property": "Bader charges", "method": {"name": "r²SCAN, with Bader's analysis of the density", "program": "our DFT code", "known_error": "In our tests on over 100 crystals, our DFT code's and VASP's mean charges of an element differed by 0.01 e in the median, and by about 0.3 e at most, in perchlorates, where our DFT code's match a calculation with all the electrons."}, "notes": ["Sites are numbered by element in the order of the structure's list, and are given only where an element's atoms differ by 0.05 e or more.", "A Bader charge is not an oxidation state: in a salt it's usually smaller, and in an alloy it also counts how the atoms share the space.", "Our own script averages the atoms' charges, and gives any maximum of the density on a bond between two like atoms of a non-metal or metalloid to those atoms.", "Electrons between the atoms, as in an electride, count as an atom's unless the density has a maximum there.", "The values leave out spin–orbit coupling."], "values": {"mean_charges_e": {"Mg": 1.64, "Pt": -2.01, "Zn": 0.41, "Si": 0.58}, "charges_of_unlike_sites_e": {"Pt1": -1.92, "Pt2": -2.1, "Zn1": 0.46, "Zn2": 0.23, "Zn3": 0.52, "Si1": 0.69, "Si2": 0.48}, "mean_basin_volumes_Å3": {"Mg": 5.5, "Pt": 24.2, "Zn": 13.2, "Si": 14.8}}, "structure": {"cell": {"a": 4.187, "c": 8.114}, "sites": [["Mg", "1a", 0, 0, 0], ["Pt", "1a", 0, 0, 0.3325], ["Pt", "1b", "1/3", "2/3", 0.8271], ["Zn", "1a", 0, 0, 0.654], ["Zn", "1b", "1/3", "2/3", 0.1648], ["Zn", "1b", "1/3", "2/3", 0.5017], ["Si", "1c", "2/3", "1/3", 0.319], ["Si", "1c", "2/3", "1/3", 0.819]], "relaxed_in": "r²SCAN", "starting_structure": "a calculated one from the Open Quantum Materials Database"}, "ground_state": {"method": "r²SCAN", "program": "our DFT code", "energy_above_hull_meV_per_atom": 62, "magnetic_order": "none"}, "run_times": {"this_property": ["Our DFT code, r²SCAN single point with Bader charges (8 atoms, 882 k-points): 42 s on 4 vCPUs (AMD EPYC)."]}}